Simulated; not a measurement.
{"formula": "Sr3Ni4Zn4", "space_group": "I-43m", "property": "relaxed structure and formation energy", "method": {"name": "r²SCAN", "program": "dft", "known_error": "On alloys and other crystals with few anions or none in our tests, it missed measured formation enthalpies by 0.05 eV per atom and volumes by 1.5% on average. Its competing phases and elements may have used any of our builds. Put on one zero, their energies agreed within 0.13 meV per atom in nine of ten, but about one magnetic run in fifty ended in another state."}, "notes": ["A learned potential took the relaxation's first steps, and DFT finished it. No distortion of lower symmetry was looked for, except any that an order of spins or orbitals brings, so the crystal may be unstable against one.", "The hull is built from a list of measured and predicted phases of these elements, in the same method. Most of those were relaxed by a learned potential and then loosely by DFT, which in a few left the potential's cell as it was.", "In our tests the cohesive energies of 22 transition metals missed by 0.4 eV per atom on average, and a compound carries its elements' errors in proportion.", "The states at the Fermi level are averaged over about 0.1 eV.", "The formation energy is relative to fcc Sr (ferromagnetic in r²SCAN, unlike the real metal; the moments lower that metal by about 8 meV per Sr atom), ferromagnetic fcc Ni and hcp Zn.", "Our list of phases has no other structure of this formula, so none was compared."], "values": {"formation_energy_eV_per_atom": -0.203, "energy_above_hull_meV_per_atom": 5, "cohesive_energy_eV_per_atom": 2.92, "band_gap_eV": 0.0, "states_at_fermi_level_per_eV_per_atom": 0.79, "unenhanced_sommerfeld_coefficient_mJ_per_K2_per_mol_of_atoms": 1.86, "density_g_per_cm3": 5.92, "volume_Å3_per_atom": 19.36, "magnetic_order": "none", "dimensions_of_bonding": 3, "is_polar": false, "nearest_neighbours_Å": {"Ni–Zn": 2.42, "Sr–Zn": 3.1}, "neighbours": {"Sr": "8 Zn (4 at 3.10 and 4 at 3.53 Å), 4 Ni at 3.15 Å and 4 Sr at 3.76 Å", "Ni": "4 Zn (1 at 2.42 and 3 at 2.53 Å), 3 Ni at 2.44 Å and 3 Sr at 3.15 Å", "Zn": "4 Ni (1 at 2.42 and 3 at 2.53 Å) and 6 Sr (3 at 3.10 and 3 at 3.53 Å)"}, "shortest_distances_of_other_pairs_Å": {"Zn–Zn": 3.91}, "lowest_mixture_of_other_formulas": [{"formula": "SrNi2Zn3", "space_group": "Cmcm", "share_of_atoms": 0.455, "formation_energy_eV_per_atom": -0.267, "structure_is_from": "OQMD"}, {"formula": "SrNi2Zn", "space_group": "R-3m", "share_of_atoms": 0.303, "formation_energy_eV_per_atom": -0.17, "structure_is_from": "OQMD"}, {"formula": "Sr2NiZn", "space_group": "R3m", "share_of_atoms": 0.242, "formation_energy_eV_per_atom": -0.148, "structure_is_from": "Alexandria"}], "energy_above_that_mixture_meV_per_atom": 5}, "structure": {"cell": {"a": 7.524}, "sites": [["Sr", "6b", 0, 0.5, 0.5], ["Ni", "8c", 0.1148, 0.1148, 0.1148], ["Zn", "8c", 0.3003, 0.3003, 0.3003]], "relaxed_in": "r²SCAN", "before_relaxation": {"source": "a calculated one from the Alexandria database", "space_group": "I-43m", "cell": {"a": 7.614}, "sites": [["Sr", "6b", 0, 0.5, 0.5], ["Ni", "8c", 0.1149, 0.1149, 0.1149], ["Zn", "8c", 0.2998, 0.2998, 0.2998]]}}, "notes_on_the_results": {"notes": ["The relaxed crystal is itself among the listed phases, one from Alexandria.", "No lower state came from starting with parallel or opposed spins."]}, "run_times": {"relaxation_and_ground_state": ["The learned potential PET-OMat, first guess at the structure, which DFT may not use (11 atoms): 7 s on 4 vCPUs (AMD EPYC).", "r²SCAN single point, 9 runs: from 9 s (11 atoms, 4×4×4 k-mesh, spin-polarised) to 49 s (22 atoms, 108 k-points, spin-polarised, light settings) on 4 vCPUs, summing to 3.5 min.", "r²SCAN single point, 2 runs (22 atoms, 108 k-points, spin-polarised, light settings): 18 to 62 s each on 16 vCPUs (AMD EPYC).", "r²SCAN relaxation (11 atoms, 6×6×6 k-mesh, 4 steps): 11 s on 4 vCPUs (Intel Xeon 6975P-C).", "r²SCAN single point with band energies (11 atoms, 6×6×6 k-mesh, bands at 50 k-points): 20 s on 4 vCPUs (Intel Xeon 6975P-C).", "Together these used 38 vCPU-minutes."]}}